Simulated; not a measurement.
{"formula": "Mg3NiIr2", "space_group": "Cmmm", "property": "orbital make-up of the electronic states", "method": {"name": "r²SCAN, with Löwdin's projections of the states", "program": "our DFT code", "known_error": "In our tests on 61 crystals, our DFT code and VASP agreed within 0.05 eV on a centre and 1 point on a share nine times in ten, but another choice of orbitals often changes a share by 10 to 60% of itself, and typically moves a centre by 0.1 eV, or by 0.3 for an early metal's d and 0.7 for a metal's p."}, "notes": ["Our DFT code projects the states on free atoms' orbitals, made orthogonal by Löwdin's method, and our own script averages over energy, so counts and shares are approximate.", "A shell's centre is the mean energy of the middle 80% of its filled states, over all its element's atoms, and its marks are the means around their 10% and 90% points. Its count includes its share of the bonds, so a formally empty shell has one too.", "Energies are from the Fermi level, and states are counted down to −12 eV. A shell may have gaps between its marks, so its centre is a mean and needn't be a level. Weight in a distant band can pull a mark far out, and the centre too.", "Densities of states are of both spins, and are converged to about 5%, except beside narrow peaks and in dips. Those at the Fermi level are averaged over about 0.1 eV, so beside a steep edge they take in its tail.", "These states are calculated without spin–orbit coupling, which would split Ir 5d."], "caution": "Some of these results are doubtful; see the notes after them.", "structure": {"cell": {"a": 4.299, "b": 12.917, "c": 3.13}, "sites": [["Mg", "2a", 0, 0, 0], ["Mg", "4i", 0, 0.3329, 0], ["Ni", "2c", 0.5, 0, 0.5], ["Ir", "4j", 0, 0.1631, 0.5]], "relaxed_in": "r²SCAN", "starting_structure": "a calculated one from the Alexandria database"}, "values": {"filled_shells": {"Ni 3d": {"electrons_per_atom": 9.0, "centre_eV": -1.41, "lower_mark_eV": -2.6, "upper_mark_eV": -0.7}, "Ir 5d": {"electrons_per_atom": 8.6, "centre_eV": -2.01, "lower_mark_eV": -3.7, "upper_mark_eV": -0.6}}, "states_at_the_fermi_level_per_eV_per_atom": 0.37, "mean_states_per_eV_per_atom_in_ranges_from_the_fermi_level": {"−1.5 to 0 eV": 1.56, "−0.3 to 0 eV": 0.47, "0 to 0.3 eV": 0.35, "0 to 1.5 eV": 0.28}, "shares_at_the_fermi_level_percent": {"Ir 5d": 35, "Ni 3d": 22, "the rest": 42}, "states_at_the_fermi_level_per_eV_per_atom_of_its_element": {"Ni 3d": 0.5, "Ir 5d": 0.39}}, "ground_state": {"method": "r²SCAN", "program": "our DFT code", "energy_above_hull_meV_per_atom": 81, "magnetic_order": "antiferromagnetic"}, "notes_on_the_results": {"notes": ["Within 1.5 eV of the Fermi level the density of states, per eV and atom and averaged over about 0.1 eV, is highest (2.36) at −1.15 eV. It stays above half of that from −1.78 to −0.43 eV, which reaches beyond those 1.5 eV. Within 1.5 eV of the Fermi level it is lowest (0.16) at +0.85 eV.", "The rest of the states lies in shells that aren't named, such as most elements' outer s, or in no orbital, as between the atoms. At the Fermi level it is so large that the named shells are a poor description. Most metals' empty p shells aren't projected on, so their neighbours' counts and shares take in part of that weight.", "The remaining notes are on the crystal's structure and ground state.", "DFT often gives a metal weak moments that the real one lacks, so this one's may not be real."]}, "run_times": {"this_property": ["Our DFT code, r²SCAN single point with density of states (12 atoms, 264 k-points, 1,575-point k-mesh for the density of states, spin-polarised): 45 s on 16 vCPUs (Intel Xeon)."]}}